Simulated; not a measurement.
{"formula": "Fr2AgCoF6", "space_group": "Immm", "property": "effective masses", "method": {"name": "r²SCAN+U without spin–orbit coupling or phonons, as the bare bands' conductivity masses, averaged over each edge's carriers at 300 K", "program": "The DFT code and BoltzTraP2 26.3.1"}, "notes": ["A carrier's mass is the harmonic mean over directions.", "The distance to the next band is the least at one k-point, among the states within 0.1 eV of the edge.", "Spin–orbit coupling on its heavy atoms can change the masses markedly.", "The moments are held in their order, which a real crystal may have lost at 300 K. Another order, even of nearly the same energy, can halve or double a heavy mass.", "Values are capped at 50 mₑ. A heavier mass is only rough, and the interpolation's noise can make it far too light.", "These masses can depend strongly on the U, and with the same U two codes differed by a quarter in one of our tests. Real carriers in such a crystal may hop as small polarons, which are left out.", "The remaining notes are on the crystal's structure and ground state.", "Nearly all the compounds of Fr from which the hull is built are copies of like elements' compounds, so a missing competing phase is likelier than usual.", "In our tests on five chlorides and bromides, the gap in r²SCAN with a U was up to 1.5 eV too narrow. We have tested no fluoride, whose gap may be several eV too narrow.", "r²SCAN+U can choose the wrong magnetic order, or give one to a crystal that really has none.", "With a U, an order of the d orbitals can distort a crystal far more than it really does."], "caution": "Some of these results are doubtful; see the notes after them.", "structure": {"cell": {"a": 6.341, "b": 6.371, "c": 8.741}, "sites": [["Fr", "4i", 0, 0, 0.2516], ["Ag", "2b", 0, 0.5, 0.5], ["Co", "2d", 0.5, 0, 0.5], ["F", "4j", 0.5, 0, 0.2731], ["F", "8n", 0.2113, 0.2832, 0]], "relaxed_in": "r²SCAN+U (U = 2.3 eV on Co)", "starting_structure": "a guess, made by putting other elements into another crystal's structure, with its cell estimated from like compounds, by learned potentials and a fit to DFT's volumes"}, "values": {"electron_mass_mₑ": 42, "electron_masses_by_direction_mₑ": {"along c": 23, "along a": "over 50", "along b": "over 50"}, "electron_density_of_states_mass_mₑ": 17, "effective_density_of_conduction_states_at_300_K_per_cm3": 1.8e+21, "distance_to_the_next_conduction_band_of_its_spin_eV": 0.24, "hole_mass_mₑ": 3.5, "hole_masses_by_direction_mₑ": {"along c": 1.5, "along a": 10, "along b": 10}, "hole_density_of_states_mass_mₑ": 8.1, "effective_density_of_valence_states_at_300_K_per_cm3": 5.8e+20, "distance_to_the_next_valence_band_of_its_spin_eV": 0.01}, "ground_state": {"method": "r²SCAN+U", "program": "dft", "energy_above_hull_meV_per_atom": 0, "magnetic_order": "antiferromagnetic"}, "notes_on_the_results": {"notes": ["Electrons: 23.3 mₑ along c, 52 along a and 110 along b, with a harmonic mean of 42.2. Their density-of-states mass, with all bands and valleys, is 17.4 mₑ. At the edge's own wavevector, the next band of its spin lies 0.31 eV higher. Among the states within 0.1 eV of the edge, that vertical distance falls to about 0.24 eV.", "The gap of these bands, 1.33 eV, is well under HSE06's, 2.86, but HSE06 can overstate the gaps of such compounds, so either may be the nearer.", "The magnetic cell is twice as large as the crystal's primitive cell. That folds the bands, so the next band can be the same one, brought from another wavevector.", "The remaining notes are on the crystal's structure and ground state.", "The crystal's structure is within 0.1 Å of space group I4/mmm.", "The crystal's relaxation began in space group Fm-3m with 10 atoms in the primitive cell, and didn't keep that symmetry."], "on_the_method": {"known_error": "We have no test on magnets or on bands as narrow as its electrons' and holes', whose masses depend strongly on the functional and the U, and whose real carriers often hop as small polarons."}}, "run_times": {"this_property": ["r²SCAN+U single point with band energies, 6 runs (20 atoms, 108 k-points, spin-polarised): from 20 s (bands at 36 k-points) to 5.1 min (bands at 320 k-points) on 16 vCPUs (AMD EPYC), summing to 14 min.", "BoltzTraP2, band interpolation and Boltzmann transport (20 atoms, 10 bands, 509 irreducible k-points): 14 s on 4 vCPUs (AMD EPYC).", "Together these used 3.7 vCPU-hours."]}}